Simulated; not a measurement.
{"material": "amorphous Si₆₂B₃₃H₅ at 2.071 g/cm³", "family": "covalent amorphous films", "design": {"base": "Si", "second": "H", "second_percent": 5, "third": "B", "third_percent": 33, "fourth": null, "fourth_percent": 0, "packing": 89}, "nominal_atomic_percent": {"B": 33.0, "H": 5.0, "Si": 62.0}, "method": "One cell of this glass, which learned potentials quenched from the melt and DFT then relaxed. One cell's values scatter about the glass's. Springs hindered gas molecules from forming while it was hot, and where there is Si they also hinder any O from bonding to C or H. The density is an input. So fast a quench leaves far more dangling bonds than a real film has, and the composition may really crystallise or unmix. VASP then calculated the cells in r²SCAN+rVV10 at one k-point, without spin. A cell counts as relaxed if no force is over 0.15 eV/Å. A learned potential proposes how the ions follow a strain or a field, and directions in which it slides are pinned. That can leave one cell's modulus a fifth too high. The moduli are Voigt's averages, an upper bound. Neighbours are counted within 0.4 Å of the sum of their covalent radii but not across four-membered rings, and their means are over the atoms other than hydrogen. The mean bond length averages each kind of bond's median, and leaves out bonds to hydrogen. The formation energy is from the elements' crystals and molecules, whose runs had their own cutoff and k-meshes, with no correction. The electrons' responses are plain r²SCAN's. The spectrum is of independent electrons on a finer mesh, with the empty bands raised by HSE06's shift. The index is at 633 nm, from ε∞ in a finite field, with that spectrum's dispersion. A defect's absorption can pull a cell's index below √ε∞.", "check_against_measurements": {"summary": "Against measurements on deposited films, at their measured densities, this method's mean error, and its root-mean-square error in a change, were: Young's modulus 15% high and 31% (9 cases, and 4 with no value); index 31% high and 76% (10 cases, and 7 with no value); dielectric constant κ 4% low and 23% (13 cases, and 1 with no value). Over amorphous materials of all sorts, they were 1% high and 2% for 50 bond lengths, and 1% high and 13% for 53 coordination numbers. The index did no better than predicting no change. No formation energy or thermal conductivity was compared.", "properties": {"Young's modulus": {"bar": "missed, with an error in a change of 31%, against a bar of 22% and 143% for predicting no change", "least_change_taken_as_resolved": "37%"}, "dielectric constant κ": {"bar": "missed, with an error in a change of 23%, against a bar of 15% and 40% for predicting no change", "least_change_taken_as_resolved": "27%"}, "mean bond length": {"bar": "missed, with an error in a change of 2.7% among films, against a bar of 2% and 22% for predicting no change", "least_change_taken_as_resolved": "4%"}, "mean coordination number": {"bar": "missed, with an error in a change of 13% (15% among films), against a bar of 10% and 69% for predicting no change", "least_change_taken_as_resolved": "17%"}}, "failed": {"refractive index": "an error in a change of 76%, against a bar of 3.5% and 18% for predicting no change"}}, "atoms_in_the_cell": {"B": 33, "H": 5, "Si": 63}, "density_g_per_cm3": 2.071, "youngs_modulus_gpa": 101.383, "mean_coordination": 4.542, "mean_bond_length_angstrom": 2.129, "formation_energy_ev_per_atom": 0.304, "pressure_gpa": -2.789, "bulk_modulus_gpa": 63.957, "shear_modulus_gpa": 41.019, "hse06_gap_between_levels_at_gamma_ev": 0.139, "failures": ["It gave no response to a field. Its gap in r²SCAN is under 0.25 eV, which is too narrow for a finite field."], "structure_from_the_learned_potential": {"cubic_cell_side_angstrom": 11.955, "positions_angstrom": {"B": [[1.927, 7.959, 7.12], [4.938, 5.483, 11.319], [4.77, 7.404, 6.627], [4.456, 9.148, 6.45], [2.938, 0.936, 0.426], [4.582, 0.407, 6.378], [3.031, 0.332, 2.021], [1.47, 0.69, 2.824], [4.153, 1.157, 9.551], [1.562, 11.366, 1.684], [3.564, 8.272, 7.715], [4.617, 8.107, 5.016], [4.589, 2.178, 6.555], [7.22, 3.17, 5.452], [2.086, 6.86, 5.62], [3.227, 2.64, 0.022], [3.755, 2.67, 10.265], [3.406, 9.398, 5.045], [2.652, 0.21, 9.078], [3.177, 6.701, 6.991], [4.375, 1.438, 11.37], [2.644, 1.94, 9.089], [3.626, 5.994, 10.211], [1.583, 2.066, 0.226], [2.77, 9.553, 6.746], [3.0, 7.779, 4.331], [4.728, 7.112, 10.962], [6.19, 2.952, 6.897], [10.01, 5.688, 5.327], [4.679, 1.507, 4.908], [6.177, 2.403, 4.025], [3.832, 6.568, 5.34], [5.407, 3.143, 5.369]], "H": [[1.261, 6.03, 5.408], [3.523, 10.371, 4.364], [10.325, 8.28, 1.29], [1.022, 7.818, 7.883], [10.215, 6.635, 6.044]], "Si": [[8.186, 4.124, 9.517], [9.471, 0.339, 6.915], [6.124, 0.367, 3.869], [4.704, 4.306, 9.688], [7.669, 3.96, 1.211], [3.601, 11.522, 10.793], [5.76, 10.645, 6.679], [6.843, 10.239, 8.743], [10.871, 5.961, 3.468], [10.366, 1.082, 1.424], [0.532, 0.296, 0.163], [5.034, 9.021, 1.908], [7.938, 5.256, 5.323], [11.494, 0.328, 8.176], [2.978, 7.848, 2.315], [2.84, 11.536, 7.162], [4.331, 4.726, 4.625], [6.602, 6.557, 7.098], [7.018, 5.235, 11.302], [7.842, 0.399, 8.568], [3.973, 4.412, 0.809], [11.443, 9.74, 4.376], [9.421, 10.796, 5.084], [7.163, 10.326, 4.795], [0.993, 3.033, 5.981], [5.794, 10.586, 10.824], [0.693, 4.618, 2.621], [4.865, 11.433, 2.104], [6.387, 4.459, 8.118], [9.106, 5.691, 1.948], [7.439, 7.973, 8.781], [8.258, 1.745, 0.453], [11.533, 8.258, 2.555], [6.191, 8.337, 3.784], [10.019, 0.722, 3.741], [11.174, 2.182, 9.582], [0.951, 0.694, 6.341], [1.449, 8.786, 5.324], [7.162, 6.181, 3.299], [9.121, 2.241, 5.483], [10.694, 3.966, 6.115], [0.964, 11.214, 9.949], [0.472, 2.337, 1.861], [7.938, 7.392, 11.006], [1.48, 2.918, 10.43], [5.695, 4.055, 2.625], [0.258, 0.004, 4.226], [1.516, 8.97, 10.931], [5.94, 8.484, 11.782], [5.637, 1.199, 8.05], [2.262, 3.731, 4.09], [0.473, 6.834, 11.428], [2.933, 5.207, 8.231], [2.862, 2.98, 7.427], [6.055, 0.545, 0.266], [1.459, 9.358, 1.391], [1.614, 5.252, 10.137], [3.448, 8.054, 9.766], [3.099, 1.623, 3.618], [10.219, 3.913, 8.405], [2.08, 5.908, 1.224], [8.838, 1.919, 10.125], [10.011, 7.048, 0.216]]}}, "structure_relaxed_by_dft": {"cubic_cell_side_angstrom": 11.955, "positions_angstrom": {"B": [[1.917, 7.947, 7.129], [4.922, 5.493, 11.355], [4.772, 7.412, 6.643], [4.45, 9.152, 6.454], [2.96, 1.019, 0.508], [4.584, 0.403, 6.374], [3.027, 0.297, 2.032], [1.448, 0.695, 2.818], [4.121, 1.142, 9.542], [1.527, 11.389, 1.636], [3.557, 8.284, 7.719], [4.617, 8.104, 5.012], [4.595, 2.179, 6.565], [7.249, 3.185, 5.439], [2.086, 6.843, 5.631], [3.23, 2.682, 0.005], [3.756, 2.668, 10.258], [3.403, 9.398, 5.038], [2.644, 0.22, 9.06], [3.182, 6.695, 7.004], [4.347, 1.413, 11.394], [2.62, 1.95, 9.08], [3.616, 5.982, 10.242], [1.574, 2.101, 0.245], [2.758, 9.563, 6.739], [2.993, 7.771, 4.336], [4.697, 7.107, 10.959], [6.198, 2.958, 6.903], [10.032, 5.726, 5.317], [4.684, 1.497, 4.908], [6.216, 2.386, 4.016], [3.845, 6.563, 5.351], [5.448, 3.136, 5.367]], "H": [[1.259, 6.008, 5.418], [3.521, 10.377, 4.356], [10.283, 8.305, 1.247], [0.996, 7.811, 7.882], [10.306, 6.646, 6.055]], "Si": [[8.259, 4.112, 9.539], [9.481, 0.342, 6.911], [6.123, 0.32, 3.899], [4.705, 4.304, 9.688], [7.661, 3.936, 1.144], [3.579, 11.504, 10.77], [5.765, 10.631, 6.706], [6.859, 10.256, 8.739], [10.853, 5.947, 3.447], [10.36, 1.114, 1.422], [0.496, 0.358, 0.132], [5.023, 8.991, 1.908], [7.973, 5.263, 5.34], [11.51, 0.38, 8.147], [2.945, 7.842, 2.314], [2.809, 11.542, 7.128], [4.363, 4.73, 4.655], [6.611, 6.564, 7.13], [7.025, 5.271, 11.262], [7.863, 0.429, 8.587], [3.98, 4.402, 0.874], [11.448, 9.709, 4.366], [9.42, 10.772, 5.081], [7.166, 10.294, 4.829], [1.053, 3.051, 5.928], [5.763, 10.599, 10.795], [0.697, 4.622, 2.636], [4.845, 11.39, 2.142], [6.431, 4.445, 8.161], [9.061, 5.666, 1.94], [7.546, 8.013, 8.739], [8.201, 1.682, 0.484], [11.583, 8.201, 2.515], [6.202, 8.307, 3.786], [10.026, 0.697, 3.749], [11.116, 2.197, 9.57], [0.944, 0.712, 6.307], [1.455, 8.774, 5.328], [7.125, 6.123, 3.323], [9.159, 2.247, 5.459], [10.761, 3.985, 6.046], [0.947, 11.243, 9.953], [0.454, 2.374, 1.88], [7.925, 7.425, 10.976], [1.51, 2.961, 10.453], [5.705, 3.999, 2.602], [0.26, 11.922, 4.222], [1.456, 8.973, 10.952], [5.929, 8.51, 11.757], [5.618, 1.177, 8.058], [2.33, 3.737, 4.032], [0.445, 6.836, 11.479], [2.897, 5.198, 8.227], [2.881, 2.974, 7.416], [6.034, 0.508, 0.303], [1.449, 9.39, 1.386], [1.628, 5.296, 10.159], [3.391, 8.084, 9.774], [3.106, 1.603, 3.617], [10.237, 3.865, 8.303], [2.074, 5.894, 1.243], [8.814, 1.914, 10.181], [9.984, 7.047, 0.225]]}}, "run_times": ["melt and quenches on learned NEPs in LAMMPS, and an anneal on PET-MAD-S 1.6, 6 runs (101 to 106 atoms): 2,231 to 5,344 s each on 4 vCPUs (AMD EPYC, Intel Xeon).", "r²SCAN+rVV10 relaxation in VASP, 6 runs (101 to 106 atoms): 286 to 1,062 s each on 16 vCPUs (AMD EPYC).", "r²SCAN response to a field in VASP, 3 runs (104 to 105 atoms): 828 to 1,594 s each on 16 vCPUs (AMD EPYC, Intel Xeon).", "r²SCAN+rVV10 force constants in VASP, 3 runs (104 to 105 atoms): 366 to 943 s each on 16 vCPUs (AMD EPYC).", "r²SCAN+rVV10 elastic constants in VASP, 6 runs (101 to 106 atoms): 620 to 1,043 s each on 16 vCPUs (AMD EPYC, Intel Xeon).", "HSE06 levels in VASP, 4 runs (101 to 105 atoms): 64 to 155 s each on 16 vCPUs (AMD EPYC).", "r²SCAN optical spectrum in VASP, 4 runs (101 to 105 atoms): 261 to 464 s each on 16 vCPUs (AMD EPYC).", "r²SCAN response to a field in VASP, with no result: 76 s on 16 vCPUs (AMD EPYC)."]}